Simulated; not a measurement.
{"formula": "BiCuO(AsO4)", "space_group": "P-1", "property": "electric field gradients and quadrupole couplings", "method": {"name": "r²SCAN+U (U = 3 eV on Cu)", "program": "dft", "known_error": "In our tests on 74 crystals, none a known magnet or with a U, 83 quadrupole couplings lay typically 10% from the measured ones, but small ones can be far off, and in four salts with nearly degenerate d orbitals Fe's Mössbauer splittings were mostly 1.6 to 3 times too large."}, "notes": ["The gradients are for atoms at rest. Vzz is the tensor's principal value of largest size. A coupling is the size of eQVzz/h, for the isotope's tabulated quadrupole moment Q (Stone, IAEA, INDC(NDS)-0833, 2021, and for Bi arXiv:2503.19488). A site's number counts its element's sites in the structure's order. The gradients are calculated with harder PAW data than usual, which can change the gradients at elements other than Bi by about a tenth.", "Spin–orbit coupling is left out, which can move the gradients at and beside Bi. In our tests it moved some heavy elements' by next to nothing, and Bi's in Bi₂Se₃ by over half.", "The gradients are those of the magnetic state, whose order, uneven filling of the orbitals or slight distortion can give a site a gradient or an asymmetry that the structure's symmetry forbids. Where it makes a site's atoms differ, the largest is given. An NQR line leaves out the hyperfine field of that order, which would split it.", "The remaining notes are on the crystal's structure and ground state.", "In our tests on ten oxides and oxychlorides of divalent Cu, the gap in r²SCAN with a U missed measured ones by 0.4 eV on average, and was from 1.0 too narrow to 0.4 too wide.", "r²SCAN+U can choose the wrong magnetic order, or give one to a crystal that really has none.", "Where Cu is beyond divalent, the gap and the moments can be false: r²SCAN with a U gave both to LaCuO₃, whose films are paramagnetic metals (Wang et al., arXiv:2504.07369, 2025)."], "caution": "The crystal's structure or ground state is in some doubt; see the notes after the results.", "values": {"sites": {"Bi": {"Vzz_1e21_V_per_m2": -63.1, "asymmetry": 0.33, "Vzz_axis": "towards a neighbouring O", "isotope": "209Bi", "quadrupole_coupling_size_MHz": 644, "highest_NQR_line_MHz": 106}, "Cu": {"Vzz_1e21_V_per_m2": -19.2, "asymmetry": 0.35, "isotope": "63Cu", "quadrupole_coupling_size_MHz": 102, "highest_NQR_line_MHz": 52.2}, "As": {"Vzz_1e21_V_per_m2": -2.75, "asymmetry": 0.71, "isotope": "75As", "quadrupole_coupling_size_MHz": 20.7, "highest_NQR_line_MHz": 11.2}, "O1": {"Vzz_1e21_V_per_m2": 12.5, "asymmetry": 0.68, "isotope": "17O", "quadrupole_coupling_size_MHz": 7.76, "highest_NQR_line_MHz": 2.17}, "O2": {"Vzz_1e21_V_per_m2": 13.0, "asymmetry": 0.44, "isotope": "17O", "quadrupole_coupling_size_MHz": 8.04, "highest_NQR_line_MHz": 2.33}, "O3": {"Vzz_1e21_V_per_m2": 4.21, "asymmetry": 0.79, "isotope": "17O", "quadrupole_coupling_size_MHz": 2.61, "highest_NQR_line_MHz": 0.714}, "O4": {"Vzz_1e21_V_per_m2": 13.0, "asymmetry": 0.53, "isotope": "17O", "quadrupole_coupling_size_MHz": 8.03, "highest_NQR_line_MHz": 2.3}, "O5": {"Vzz_1e21_V_per_m2": 11.9, "asymmetry": 0.55, "isotope": "17O", "quadrupole_coupling_size_MHz": 7.38, "highest_NQR_line_MHz": 2.1}}}, "structure": {"cell": {"a": 5.152, "b": 6.83, "c": 7.315, "alpha": 112.89, "beta": 98.22, "gamma": 105.72}, "sites": [["Bi", "2i", 0.0992, 0.0312, 0.2614], ["Cu", "2i", 0.3337, 0.7443, 0.8789], ["As", "2i", 0.3447, 0.6072, 0.3072], ["O", "2i", 0.0782, 0.3722, 0.2694], ["O", "2i", 0.2286, 0.7216, 0.1599], ["O", "2i", 0.2744, 0.0419, 0.0171], ["O", "2i", 0.3697, 0.4479, 0.7483], ["O", "2i", 0.438, 0.7953, 0.5616]], "relaxed_in": "r²SCAN+U (U = 3 eV on Cu)", "starting_structure": "a calculated one from the Open Quantum Materials Database"}, "ground_state": {"method": "r²SCAN+U", "program": "dft", "energy_above_hull_meV_per_atom": 22, "magnetic_order": "antiferromagnetic"}, "notes_on_the_results": {"notes": ["By Löwdin's projections, Bi's p orbital along the axis of Vzz holds 0.67 electrons, and the two across it 0.49 each on average. These counts move charge from anions to cations, so they compare only between sites with like neighbours, and to about 0.03 electron. In our tests an imbalance of under 0.2 electron followed the gradient poorly.", "The remaining notes are on the crystal's structure and ground state.", "The electrons with a U may settle in several states, and this is the lowest that a search found in this cell."]}, "run_times": {"this_property": ["r²SCAN+U single point with electric field gradients (16 atoms, 175 k-points, spin-polarised, 800 eV cutoff): 2.8 min on 16 vCPUs (AMD EPYC).", "r²SCAN+U single point (16 atoms, 175 k-points, spin-polarised): 70 s on 16 vCPUs (AMD EPYC).", "Together these used 64 vCPU-minutes."]}}